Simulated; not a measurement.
{"series": "Core levels after adsorption of NHx on bare NiAl(110)", "what_changes": "the number of H", "about": "These values are gathered from the members' own records, and the series may have further members that aren't given here. A pair of members is compared in the methods that have both. The methods disagree on it if two put it in opposite orders, each by more than any stated margin, and it's otherwise too close to tell if one is within that margin. Signs are counted likewise. A percentage is null where the mean size is within the margin. Agreement between methods doesn't show that they're right.", "quantities": [{"quantity": "N 1s binding energy from the Fermi level, in eV", "methods_and_checks": ["Plane-wave PAW DFT in VASP 6.6.1, as the difference of total energies with and without a core hole, corrected on a surface for the hole's periodic images. Each functional takes the same structure, which r²SCAN+rVV10 in our DFT code relaxed, mostly from a learned potential's proposal. Each element's binding energies are tied to one measured line, so the functionals' agreement on their size shows little, and it's their changes between members that test them. The runs have a frozen core, and on our test molecules r²SCAN's 2p shifts of Al, Si, P and S were on average 6 to 7% larger than all-electron PySCF's, by up to 0.6 eV, and some metals' were off by as large a share or more. A small shift whose initial- and final-state parts nearly cancel can be off by a larger one. A member with unlike atoms of an element gives the sort that its note names. Unless the quantity names an element, that atom can be of another element from one member to the next, as the one that binds comes first. Outside metals each face has its own zero, its vacuum level, so a change of binding energy between faces includes that of their potentials, and spectra wouldn't show it as it stands. Members can differ in their site and coverage, and their own records have the known errors."], "members": [{"member": "N", "note": "1s of N, bonded to 2 Ni and 3 Al of the surface; its sort is unchecked against measurements", "r²SCAN": 396.66, "RPBE": 396.74, "PBEsol": 396.97}, {"member": "NH", "note": "1s of N in NH, bonded to H, and to 2 Al and Ni of the surface; its sort is unchecked against measurements", "r²SCAN": 396.77, "RPBE": 396.84, "PBEsol": 396.99}, {"member": "NH2", "note": "1s of N in NH2, bonded to 2 H, and to Al and Ni of the surface; its sort is unchecked against measurements", "r²SCAN": 398.0, "RPBE": 398.03, "PBEsol": 398.12}, {"member": "NH3", "note": "1s of N in NH3, bonded to 3 H, and to Al of the surface; its sort is unchecked against measurements", "r²SCAN": 400.62, "RPBE": 400.55, "PBEsol": 400.52}], "agreement": {"margin": 0.1, "all methods": {"on_each_member's_sign": {"agree": 4, "disagree": 0}, "on_each_pair's_order": {"agree": 5, "disagree": 0, "too_close_to_tell": 1}}, "RPBE against r²SCAN": {"on_each_member's_sign": {"agree": 4, "disagree": 0}, "on_each_pair's_order": {"agree": 5, "disagree": 0, "too_close_to_tell": 1}, "mean_difference": 0.0275, "mean_absolute_difference_as_percent_of_the_mean_size": 0.0, "mean_absolute_difference_in_changes_between_members_as_percent_of_their_mean_size": 3.7}, "PBEsol against r²SCAN": {"on_each_member's_sign": {"agree": 4, "disagree": 0}, "on_each_pair's_order": {"agree": 5, "disagree": 0, "too_close_to_tell": 1}, "mean_difference": 0.138, "mean_absolute_difference_as_percent_of_the_mean_size": 0.0, "mean_absolute_difference_in_changes_between_members_as_percent_of_their_mean_size": 10.1}}}, {"quantity": "shift from the substrate's own line, of a surface atom that the species has changed, in eV", "methods_and_checks": ["Plane-wave PAW DFT in VASP 6.6.1, as the difference of total energies with and without a core hole, corrected on a surface for the hole's periodic images. Each functional takes the same structure, which r²SCAN+rVV10 in our DFT code relaxed, mostly from a learned potential's proposal. Each element's binding energies are tied to one measured line, so the functionals' agreement on their size shows little, and it's their changes between members that test them. The runs have a frozen core, and on our test molecules r²SCAN's 2p shifts of Al, Si, P and S were on average 6 to 7% larger than all-electron PySCF's, by up to 0.6 eV, and some metals' were off by as large a share or more. A small shift whose initial- and final-state parts nearly cancel can be off by a larger one. A member with unlike atoms of an element gives the sort that its note names. Unless the quantity names an element, that atom can be of another element from one member to the next, as the one that binds comes first. Outside metals each face has its own zero, its vacuum level, so a change of binding energy between faces includes that of their potentials, and spectra wouldn't show it as it stands. Members can differ in their site and coverage, and their own records have the known errors."], "members": [{"member": "N", "note": "2p3/2 of surface Al bonded to 6 Ni and 4 Al, and to N of the species; its sort is unchecked against measurements", "r²SCAN": 0.49, "RPBE": 0.46, "PBEsol": 0.48}, {"member": "NH", "note": "2p3/2 of surface Ni bonded to 6 Al and 4 Ni, and to N of the species; its sort is unchecked against measurements", "r²SCAN": -0.21, "RPBE": -0.23, "PBEsol": -0.23}, {"member": "NH2", "note": "2p3/2 of surface Ni bonded to 6 Al and 4 Ni, and to N of the species; its sort is unchecked against measurements", "r²SCAN": -0.35, "RPBE": -0.36, "PBEsol": -0.35}, {"member": "NH3", "note": "2p3/2 of surface Al bonded to 6 Ni and 2 Al, and to N of the species; its sort is unchecked against measurements", "r²SCAN": 0.37, "RPBE": 0.36, "PBEsol": 0.37}], "agreement": {"margin": 0.1, "all methods": {"on_each_member's_sign": {"agree": 4, "disagree": 0}, "on_each_pair's_order": {"agree": 5, "disagree": 0, "too_close_to_tell": 1}}, "RPBE against r²SCAN": {"on_each_member's_sign": {"agree": 4, "disagree": 0}, "on_each_pair's_order": {"agree": 5, "disagree": 0, "too_close_to_tell": 1}, "mean_difference": -0.0175, "mean_absolute_difference_as_percent_of_the_mean_size": 4.9, "mean_absolute_difference_in_changes_between_members_as_percent_of_their_mean_size": 2.3}, "PBEsol against r²SCAN": {"on_each_member's_sign": {"agree": 4, "disagree": 0}, "on_each_pair's_order": {"agree": 6, "disagree": 0}, "mean_difference": -0.0075, "mean_absolute_difference_as_percent_of_the_mean_size": 2.1, "mean_absolute_difference_in_changes_between_members_as_percent_of_their_mean_size": 2.3}}}]}